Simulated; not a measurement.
{"series": "Core levels of the products of the adsorption of the compounds MH4 on bare Mo(110)", "what_changes": "the central atom M", "about": "These values are gathered from the members' own records, and the series may have further members that aren't given here. A pair of members is compared in the methods that have both. The methods disagree on it if two put it in opposite orders, each by more than any stated margin, and it's otherwise too close to tell if one is within that margin. Signs are counted likewise. A percentage is null where the mean size is within the margin. Agreement between methods doesn't show that they're right.", "quantities": [{"quantity": "shift of the named atom's line from the free molecule's, in eV", "methods_and_checks": ["Plane-wave PAW DFT in VASP 6.6.1, as the difference of total energies with and without a core hole, corrected on a surface for the hole's periodic images. Each functional takes the same structure, which r²SCAN+rVV10 in our DFT code relaxed, mostly from a learned potential's proposal. Each element's binding energies are tied to one measured line, so the functionals' agreement on their size shows little, and it's their changes between members that test them. The runs have a frozen core, and on our test molecules r²SCAN's 2p shifts of Al, Si, P and S were on average 6 to 7% larger than all-electron PySCF's, by up to 0.6 eV, and some metals' were off by as large a share or more. A small shift whose initial- and final-state parts nearly cancel can be off by a larger one. A member with unlike atoms of an element gives the sort that its note names. Unless the quantity names an element, that atom can be of another element from one member to the next, as the one that binds comes first. Outside metals each face has its own zero, its vacuum level, so a change of binding energy between faces includes that of their potentials, and spectra wouldn't show it as it stands. Members can differ in their site and coverage, and their own records have the known errors."], "members": [{"member": "SiH4", "note": "2p3/2 of Si in SiH, bonded to H, and to 4 Mo of the surface; counted from free SiH4's Si bonded to 4 H; its sort is unchecked against measurements", "r²SCAN": -3.56, "RPBE": -3.66, "PBEsol": -3.25}, {"member": "GeH4", "note": "3d5/2 of Ge in GeH, bonded to H, and to 4 Mo of the surface; counted from free GeH4's Ge bonded to 4 H; its sort is unchecked against measurements", "r²SCAN": -3.83, "RPBE": -3.84, "PBEsol": -3.53}], "agreement": {"margin": 0.1, "all methods": {"on_each_member's_sign": {"agree": 2, "disagree": 0}, "on_each_pair's_order": {"agree": 1, "disagree": 0}}, "RPBE against r²SCAN": {"on_each_member's_sign": {"agree": 2, "disagree": 0}, "on_each_pair's_order": {"agree": 1, "disagree": 0}, "mean_difference": -0.055, "mean_absolute_difference_as_percent_of_the_mean_size": 1.5, "mean_absolute_difference_in_changes_between_members_as_percent_of_their_mean_size": 33.3}, "PBEsol against r²SCAN": {"on_each_member's_sign": {"agree": 2, "disagree": 0}, "on_each_pair's_order": {"agree": 1, "disagree": 0}, "mean_difference": 0.305, "mean_absolute_difference_as_percent_of_the_mean_size": 8.3, "mean_absolute_difference_in_changes_between_members_as_percent_of_their_mean_size": 3.7}}}, {"quantity": "shift from the substrate's own line, of a surface atom that the species has changed, in eV", "methods_and_checks": ["Plane-wave PAW DFT in VASP 6.6.1, as the difference of total energies with and without a core hole, corrected on a surface for the hole's periodic images. Each functional takes the same structure, which r²SCAN+rVV10 in our DFT code relaxed, mostly from a learned potential's proposal. Each element's binding energies are tied to one measured line, so the functionals' agreement on their size shows little, and it's their changes between members that test them. The runs have a frozen core, and on our test molecules r²SCAN's 2p shifts of Al, Si, P and S were on average 6 to 7% larger than all-electron PySCF's, by up to 0.6 eV, and some metals' were off by as large a share or more. A small shift whose initial- and final-state parts nearly cancel can be off by a larger one. A member with unlike atoms of an element gives the sort that its note names. Unless the quantity names an element, that atom can be of another element from one member to the next, as the one that binds comes first. Outside metals each face has its own zero, its vacuum level, so a change of binding energy between faces includes that of their potentials, and spectra wouldn't show it as it stands. Members can differ in their site and coverage, and their own records have the known errors."], "members": [{"member": "SiH4", "note": "3d5/2 of surface Mo bonded to H and 10 Mo, and to Si of the species; its sort is unchecked against measurements", "r²SCAN": -0.2, "RPBE": -0.21, "PBEsol": -0.23}, {"member": "GeH4", "note": "3d5/2 of surface Mo bonded to H and 10 Mo, and to Ge of the species; its sort is unchecked against measurements", "r²SCAN": -0.18, "RPBE": -0.2, "PBEsol": -0.21}], "agreement": {"margin": 0.1, "all methods": {"on_each_member's_sign": {"agree": 2, "disagree": 0}, "on_each_pair's_order": {"agree": 0, "disagree": 0, "too_close_to_tell": 1}}, "RPBE against r²SCAN": {"on_each_member's_sign": {"agree": 2, "disagree": 0}, "on_each_pair's_order": {"agree": 0, "disagree": 0, "too_close_to_tell": 1}, "mean_difference": -0.015, "mean_absolute_difference_as_percent_of_the_mean_size": 7.9, "mean_absolute_difference_in_changes_between_members_as_percent_of_their_mean_size": null}, "PBEsol against r²SCAN": {"on_each_member's_sign": {"agree": 2, "disagree": 0}, "on_each_pair's_order": {"agree": 0, "disagree": 0, "too_close_to_tell": 1}, "mean_difference": -0.03, "mean_absolute_difference_as_percent_of_the_mean_size": 15.8, "mean_absolute_difference_in_changes_between_members_as_percent_of_their_mean_size": null}}}]}